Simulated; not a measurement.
{"formula": "I2Cl", "space_group": "C2", "property": "electric field gradients and quadrupole couplings", "method": {"name": "r²SCAN+rVV10", "program": "dft", "known_error": "In our tests on 74 crystals, 83 quadrupole couplings of various elements lay typically 10% from the measured ones, and within 25% four times in five, though small ones can be far off."}, "notes": ["The gradients are for atoms at rest. Vzz is the tensor's principal value of largest size. A coupling is the size of eQVzz/h, for the isotope's tabulated quadrupole moment Q (Stone, IAEA, INDC(NDS)-0833, 2021). A site's number counts its element's sites in the structure's order.", "Spin–orbit coupling is left out, which can move the gradients at and beside I. In our tests it moved some heavy elements' by next to nothing, and Bi's in Bi₂Se₃ by over half.", "The remaining notes are on the crystal's structure and ground state.", "The gap of a halide in r²SCAN+rVV10 is typically 25 to 35% too narrow, by our tests.", "With spin–orbit coupling a gap in r²SCAN+rVV10 is usually too narrow, so it needn't be nearer the real one than the gap without."], "caution": "Some of these results are doubtful; see the notes after them.", "values": {"sites": {"I1": {"Vzz_1e21_V_per_m2": -83.6, "asymmetry": 0.27, "isotope": "127I", "quadrupole_coupling_size_MHz": 1391, "highest_NQR_line_MHz": 411}, "I2": {"Vzz_1e21_V_per_m2": 182, "asymmetry": 0.01, "isotope": "127I", "quadrupole_coupling_size_MHz": 3028, "highest_NQR_line_MHz": 908}, "I3": {"Vzz_1e21_V_per_m2": 160, "asymmetry": 0.05, "isotope": "127I", "quadrupole_coupling_size_MHz": 2656, "highest_NQR_line_MHz": 796}, "Cl": {"Vzz_1e21_V_per_m2": -20.3, "asymmetry": 0.93, "Vzz_axis": "at 90° to its shortest bond (to I)", "isotope": "35Cl", "quadrupole_coupling_size_MHz": 40.0, "highest_NQR_line_MHz": 22.7}}}, "structure": {"cell": {"a": 6.967, "b": 5.37, "c": 12.257, "beta": 102.66}, "sites": [["I", "2a", 0, 0, 0], ["I", "2b", 0, 0.3143, 0.5], ["I", "4c", 0.0743, 0.6469, 0.1782], ["Cl", "4c", 0.1605, 0.2906, 0.3312]], "relaxed_in": "r²SCAN+rVV10", "starting_structure": "a calculated one from the Open Quantum Materials Database"}, "ground_state": {"method": "r²SCAN+rVV10", "program": "dft", "energy_above_hull_meV_per_atom": 22, "magnetic_order": "none"}, "notes_on_the_results": {"notes": ["By Löwdin's projections, Cl's p orbital along the axis of Vzz holds 1.99 electrons, and the two across it 1.64 each on average. These counts move charge from anions to cations, so they compare only between sites with like neighbours, and to about 0.03 electron. In our tests such counts followed large changes of a gradient, but not always those of about 10%.", "Where the asymmetry is near 1, Vzz's sign and axis say little.", "The remaining notes are on the crystal's structure and ground state.", "The crystal's relaxation moved far from the starting structure."]}, "run_times": {"this_property": ["r²SCAN+rVV10 single point with electric field gradients (6 atoms, 192 k-points): 19 s on 4 vCPUs (Intel Xeon).", "r²SCAN+rVV10 single point (6 atoms, 192 k-points): 31 s on 4 vCPUs (Intel Xeon).", "Together these used 3.3 vCPU-minutes."]}}